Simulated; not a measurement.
{"step": "HfCp(NH)Cl3* + H* → HfCp(NH)Cl2* + HCl*", "abbreviations": {"Cp": "cyclopentadienyl, C5H5"}, "face": "HfN(100)", "about": "Part of a network of reactions for the thermal atomic layer deposition of HfN on itself. The slab was cut from the crystal at rev-vdW-DF2's lattice (a = 4.529 Å), and is 6.9 Å thick, with its lowest 50% of atoms held and Hf and N outermost. In rev-vdW-DF2 it had the lowest surface energy of 6 endings with the film's own formula, of 6 low-index faces that aren't polar, each in its smallest cell. In rev-vdW-DF2's tests of this slab with Cl, CO and an adatom, a finer k-mesh than the energies' moved an energy of adsorption by up to 0.02 eV (1.1%), a wider cell (where the site was the same) by 0.01 eV (0.6%), and more held layers by 0.07 eV (3.0%), where the percentages are of those energies' mean size. Its low work function can bring the program's warning of density in the vacuum, but 7.5 Å more vacuum moved the energies of NH₃, NH₂ and Br by at most 0.001 eV (0.1% of their binding). Vibrations are taken on a rigid slab, so by the reduced mass the stretch of a bond to one of its N, other than H's, can be a quarter or more too low.", "method": "Plane-wave PAW DFT in our DFT code. rev-vdW-DF2 made the structures and vibrations, from starts that learned potentials proposed, and r²SCAN+rVV10, optB88-vdW and RPBE are single points on those structures. optB88-vdW is close kin to rev-vdW-DF2, so their agreement shows little, and RPBE has no dispersion, so it binds large fragments too weakly. A star marks what is adsorbed. Each fragment is alone in its cell on a clean face, where a film that grows is crowded and rough. Energies are electronic, with no zero-point energy unless they say so. The slab is Hf60N60, with its lowest 60 atoms held, in a cell of 1.54 nm² by 25 Å, with a dipole correction. Its k-mesh is 2×2 shifted for structures and 3×3 shifted for energies, which are extrapolated from a Gaussian smearing of 0.2 eV. Each energy had a search for lower electronic states. rev-vdW-DF2's also tested for a magnet, and the other methods have spin only where it found one. Wavenumbers are with the slab held still, so by the reduced mass the stretch of a bond to one of its atoms is too low, by up to about half where that atom is much the lighter. Reactants and products are each at their lowest found, and apart, from runs that aren't among those timed here. Atoms count as bonded within 1.22 times the sum of their covalent radii plus 0.1 Å, and hollows of different stacking aren't told apart.", "search": "The learned potential PET-MAD began 36 scans and 80 guesses with the bonds half made, and refined the lowest, which it also tried at 24 other places. Another learned potential climbed from 32 copies of the lowest tops. DFT tried 1 of the lowest paths, and a lower one may exist. Moves between sites and conformers are taken to be faster than the step. One calculator jumped between all these structures, which is the likely cause of any warning on its trajectory's energy.", "known_errors": ["Against 15 barriers of small molecules on Ru, Rh, Ir and NiAl, derived from measurements (three are those of functionals that match molecular beams, one of them RPBE), the mean absolute error was 0.41 eV (46% of the mean size) in rev-vdW-DF2, 0.50 (55%) in r²SCAN+rVV10, 0.35 (39%) in optB88-vdW and 0.16 (18%) in RPBE. On average rev-vdW-DF2 put the 7 from the gas 0.56 eV (77%) too low, the 5 splittings on the surface 0.29 eV (31%) too low and the 3 recombinations 0.28 eV (22%) too high. In rev-vdW-DF2, 29 differences between them of over 0.2 eV (0.87 on average) were 58% off, and 86% had the right sign. So rev-vdW-DF2 missed our pass mark (0.2 eV and 25%, with differences under 50% off and 85% right in sign). RPBE met it. Trends between faces are barely tested. No measured case had a halogen, a precursor or a large ligand, or was on Mo or a silicide.", "In all 26 whole reactions that were checked against tabulated enthalpies (of metal halides, carbonyls and RuO₄), all four methods put the way from the gaseous precursor to the film too far uphill, by a mean 1.6 to 1.9 eV a molecule (47% to 57% of the mean size). Their spread doesn't show this error, and how it's shared among the steps is unknown.", "A random 162 steps were searched again on PET-MAD alone, about three times as hard and from another seed. In rev-vdW-DF2 its top was over 0.1 eV lower (about 14% of a typical barrier) in 24, and that much higher in 11. Only 10 of the lower ones were converged saddles that lead to the products, and those were at most 0.5 eV lower.", "As a test of the program alone, VASP made r²SCAN+rVV10 single points on the same structures for 1099 steps of smaller fragments without spin. Its barriers differed from our DFT code's by a mean 0.004 eV (0.6% of their mean size), and by at most 0.03."], "outcome": "On the lowest proposed path DFT couldn't converge this step's saddle, so the barrier is only an estimate, which may be too high or too low. The top is no stationary point: DFT relaxed it with its reacting coordinates held where PET-MAD's path was highest, and with springs on any other bond within the adsorbate that was about to part. ", "in_rev-vdW-DF2": {"apart": {"HfCp(NH)Cl3*": "Hf to 1 Hf; Cl to 1 Hf (×3); N to 1 Hf", "H*": "H to 1 Hf", "HfCp(NH)Cl2*": "Hf to 4 Hf and 1 N; C to 1 Hf; Cl to 1 Hf (×2); N to 1 Hf"}, "at_the_top": {"bonds_to_the_slab_Å": {"Hf1–Hf(s)": [3.35], "Cl12–Hf(s)": [2.75], "Cl13–Hf(s)": [2.65], "Cl14–Hf(s)": [2.65], "N15–Hf(s)": [2.2], "H17–Hf(s)": [2.19]}, "own_bonds_Å": {"Hf1–C2": 2.47, "Hf1–C4": 2.46, "C2–C4": 1.42, "Hf1–C6": 2.52, "C4–C6": 1.42, "Hf1–C8": 2.54, "C6–C8": 1.42, "Hf1–C10": 2.52, "C2–C10": 1.42, "C8–C10": 1.42, "Hf1–Cl13": 2.55, "Hf1–Cl14": 2.55, "Hf1–N15": 1.92, "Cl12–H17": 1.37}, "bader_charge_e": -0.97, "bader_charges_e": {"Hf1": 2.14, "C2": -0.15, "C4": -0.15, "C6": -0.14, "C8": -0.15, "C10": -0.14, "Cl12": -0.42, "Cl13": -0.71, "Cl14": -0.71, "N15": -1.39}, "work_function_eV": {"clean": 2.87, "with_it": 2.84}, "d_band_centre_of_the_bonded_atoms_when_clean_eV": 1.44, "largest_move_of_a_slab_atom_Å": 0.27, "wavenumbers_cm-1": "253i 105i 27 35 46 61 74 84 99 116 122 137 210 212 215 242 243 259 290 294 445 547 604 607 708 728 791 799 812 835 836 842 892 900 1008 1011 1056 1058 1126 1252 1363 1364 1430 1431 1685 3135 3138 3151 3159 3165 3402", "structure_Å": "Hf1 0.00 0.00 3.11; C2 -1.45 0.08 5.10; H3 -2.52 0.00 4.93; C4 -0.68 1.27 5.10; H5 -1.05 2.28 4.93; C6 0.67 0.92 5.35; H7 1.51 1.60 5.40; C8 0.74 -0.49 5.49; H9 1.65 -1.07 5.65; C10 -0.57 -1.01 5.34; H11 -0.85 -2.06 5.38; Cl12 2.76 -1.64 2.61; Cl13 1.87 1.65 2.59; Cl14 -0.57 -2.43 2.59; N15 -1.45 0.87 2.21; H16 -2.30 1.39 2.45; H17 1.85 -1.09 1.74; Hf(s) -1.16 0.70 0.04; Hf(s) 2.80 -1.68 -0.14; Hf(s) 1.99 1.47 -0.05; Hf(s) -0.36 -2.44 -0.05"}}, "notes": ["HCl* has no energy, as it relaxed to Cl* + H*.", "Whatever has over nine atoms other than H is in a wider cell than the rest. Each energy is taken against its own cell's clean slab."], "run_times": ["a search for a fragment's poses with the learned potential PET-MAD (136 atoms): 1,455 s on 16 vCPUs (Intel Xeon).", "a search for a step's saddles with the learned potential PET-MAD (137 atoms): 3,050 s on 16 vCPUs (Intel Xeon).", "rev-vdW-DF2 search for a saddle and its ends in our DFT code, with the learned potential PET-MAD choosing the steps (137 atoms): 7,194 s on 16 vCPUs (Intel Xeon).", "rev-vdW-DF2 relaxation of a slab in our DFT code (120 atoms): 125 s on 16 vCPUs (AMD EPYC).", "a run of our DFT code that needed more memory, 2 runs (120 to 137 atoms): 293 to 1,107 s each on 16 vCPUs (AMD EPYC, Intel Xeon).", "rev-vdW-DF2 single point on a slab in our DFT code, with a search for lower electronic states, 2 runs (120 to 137 atoms): 844 to 928 s each on 32 vCPUs (AMD EPYC, Intel Xeon).", "r²SCAN+rVV10 single point on a slab in our DFT code, with a search for lower electronic states, 2 runs (120 to 137 atoms): 451 to 899 s each on 16 vCPUs (AMD EPYC, Intel Xeon).", "optB88-vdW single point on a slab in our DFT code, with a search for lower electronic states, 2 runs (120 to 137 atoms): 219 to 306 s each on 16 vCPUs (AMD EPYC).", "RPBE single point on a slab in our DFT code, with a search for lower electronic states, 2 runs (120 to 137 atoms): 136 to 162 s each on 16 vCPUs (AMD EPYC).", "rev-vdW-DF2 single point on a slab in our DFT code, with a search for lower electronic states (120 atoms): 70 s on 16 vCPUs (AMD EPYC).", "searches for saddles and their ends with a learned potential, and not DFT (137 atoms): 22 s on one shared H100.", "rev-vdW-DF2 force constants of an adsorbate by finite differences in our DFT code, 3 runs (137 atoms): 2,092 to 5,095 s each on 16 vCPUs (AMD EPYC, Intel Xeon)."]}